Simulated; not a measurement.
{"title": "A matched pair for the selective deposition of Si: SiH₄, with no inhibitor, on H-terminated Si(110) and on SiO₂", "precursor": "SiH₄ [silane]", "series": ["Selective deposition: SiH₄ [silane], with no inhibitor, on two surfaces. The first is each member in turn, and the second is amorphous SiO₂ with 4.1 OH per nm²", "Selective deposition: each precursor, with no inhibitor, on two surfaces. The first is Si(110), with one H on each top Si atom, and the second is amorphous SiO₂ with 4.1 OH per nm²"], "method": "Plane-wave PAW DFT, on periodic slabs. Learned potentials quenched any glass and proposed the poses and paths, and r²SCAN+rVV10 refined the lowest, so it gives the structures, bond lengths and charges. The other functionals' energies are single points on those structures, with hybrids only where the slab has a gap. A lower pose or path may exist, and only a few sorts of first reaction were searched.", "known_errors": "Such calculations failed our test of whether they predict a measured selectivity. A kinetic rule, which we fixed beforehand, turned their energies into a call of growth on one surface, on the other, or with no selectivity. It was right for 22 of 50 published cases (44%), where always saying “no selectivity” is right for 25. Of the 25 selective cases it got 6 and had 3 backwards, and it called 9 of the other 25 selective. Where all the functionals agreed it was right for 19 of 38. On 24 further cases it got 11, as does that same guess. This tests the slabs, the energies and that rule together, and says nothing of any one energy's accuracy. The simpler comparisons of rates that are given here weren't tested themselves, and neither they nor the methods' agreement should be read as a forecast of whether or where a film grows. Each surface is one small, ideal patch, which is taken to stay as it is. A rate is that of the most reactive site that was found, however scarce, so a face with few such sites can seem as reactive as one with many. Steps, grain boundaries, dirt, later reactions, the precursor's decomposition in the gas and the growth of nuclei are left out, so a ratio of first steps' rates isn't a film's selectivity. This method's transition states missed our check against measurements: r²SCAN+rVV10 put 18 of 19, mostly of small molecules on silicon and metals, lower against the gas than experiments do, and was off by 0.38 eV on average (76% of their mean size, or 3.7 decades in a rate at 250 °C), and rev-vdW-DF2 by 0.30 eV (59%). A second check judged r²SCAN+rVV10's mean errors by pass marks that we fixed beforehand. Its measurements are mostly of small molecules, and its desorptions mostly of weakly bound ones, near 200 K. The 55 free-energy barriers to desorption from metals were 22% off, mostly too high, which passes, but is no better than guessing one value for all (rev-vdW-DF2 was 30% off, mostly too low, and misses). Without Au and Ag r²SCAN+rVV10's error is 32%, which would miss. The 31 on bare oxides and graphite were 18% off, which passes (rev-vdW-DF2 was 29% off, and misses). The 20 prefactors of desorption were 1.5 decades off, mostly too high, which only just passes, but is no better than guessing one value for all. The 16 free-energy barriers to a first reaction on metals were 26% off, mostly too low, which misses (rev-vdW-DF2 was 26% off, mostly too low, and misses). The 14 free-energy barriers to a layer's decomposition on metals were 51% off, mostly too high, which misses, and is no better than guessing one value for all (rev-vdW-DF2 was 50% off, and misses). The worst was four times too high, in a perfect layer that left its fragments no free site, and 3 more layers gave no value. The 10 chances that a precursor reacts at a collision were 4.2 decades off, too high in 8, which misses, and is no better than guessing one value for all (rev-vdW-DF2 was 4.0 decades off, too high in 8, and misses). About half of those references are our estimates from the dose that saturates a face, whereas the calculation is for its best site. The 12 chances that H₂ or CH₄ reacts at a collision with a metal were 1.6 decades off, too high in 12, which passes (rev-vdW-DF2 was 1.0 decades off, too high in 10, and passes). The 43 full layers' densities were 27% off, which misses. On metals the outcome was right for 42 of 43 molecules that react on heating, and 18 of 27 that leave whole, which misses. Another 5 of its slowest cases hadn't ended. No rate was checked for a precursor of Mo, Ru or Hf, on a native oxide, or for any precursor on a layer. The SiO₂ slab isn't in its lowest form. The values here count from the slab as it was prepared, unless they say otherwise.", "definitions": "Energies are electronic ones, in eV, with no zero-point term. A binding energy, a top and a reaction energy count from the surface and the molecule apart, and are negative where they lie lower. A reaction's top is its highest saddle, or what stands in for one, and its products may lie higher still. Its barrier is that top above the whole molecule's bound state, as it's given. No barrier was searched between that state and the gas or a path's start, so the desorption barrier is taken as the binding's size. A reaction's values are those of the site where its path was followed, and its product may lie lower at another. A table of the fastest reaction's rates takes each method's own fastest at each temperature. A star marks what is bound to the surface, and ·H a molecule or ligand that has taken up a hydrogen.", "rates": {"about": "Rates are by transition-state theory, from each named method's energies on r²SCAN+rVV10's structures, with a value for each temperature. The spread is the range of the methods' logarithms. rev-vdW-DF2 and optB88-vdW are close kin, so their agreement shows little. Gases are ideal, with their translation, rigid rotation, symmetry number and spin. Calculated vibrations are r²SCAN+rVV10's harmonic ones, of the whole molecule and of the surface's light atoms that it engages. A small imaginary one counts as real, and any under 50 cm⁻¹ is raised to that. Estimated vibrations come from a rule of ours, which turns a gas's rigid motions into soft vibrations and is fitted to calculated ones, so their prefactors are only typical ones. On 919 calculated states, most of them outside that fit, it misses the free energy's thermal part by 12% on average (about 13-fold in a rate at 280 °C), and by far more with bulky ligands, so it's shifted to match a like calculated state where there is one. Every site is taken to cover 0.2 nm², to match the calculated one, to ignore its neighbours and to trap each molecule that strikes it while it's empty. Desorption follows from that by detailed balance. “At once” marks a constant over kT/h, about 10¹³ s⁻¹, where this theory fails and no spread is given. A reaction's rate is how fast an unreacted site is converted for good, if that were its only reaction. A product can fall back until its by-product leaves, or until a further step uses it up, which is assumed to take a second. Only the time that a site spends unreacted is counted, so a rate can exceed that step's. The rate includes the wait for a molecule, so it can't exceed the collisions, and methods that all reach that limit may still differ on the barrier. Tunnelling, other conformers and a weakly bound molecule's free gliding are left out, so the spread isn't the whole error. These are single steps on an ideal face, and not rates of growth.", "celsius": [400, 500, 600], "pressures_Pa": {"precursor": 10}}, "surfaces": {"H-terminated Si(110)": {"is": "Si(110), with one H on each top Si atom", "slab's_band_edges_from_the_vacuum_eV": {"r²SCAN+rVV10": {"highest_filled": -5.3, "lowest_empty": -3.23}, "HSE06-D3(BJ)": {"highest_filled": -5.52, "lowest_empty": -3.02}}}, "SiO₂": {"is": "amorphous SiO₂ with 4.1 OH per nm²", "note": "This is one patch of 1.5 nm² of one glass, whose sites differ from each other and from other patches'. It has strained small rings, and hollows about 5 Å deep.", "slab's_band_edges_from_the_vacuum_eV": {"r²SCAN+rVV10": {"highest_filled": -8.15, "lowest_empty": -1.93}, "HSE06-D3(BJ)": {"highest_filled": -9.09, "lowest_empty": -1.75}}}}, "precursor_on_the_clean_surfaces": {"H-terminated Si(110)": {"cell": "1.25 nm², 84 atoms before the gas, 2×2 k-points and 510 eV", "whole_molecule": {"held_by": "no bond or hydrogen bond, going by distances", "shortest_distances_Å": {"its Si to the face's H": 2.99}, "binding_energy_eV": {"r²SCAN+rVV10": -0.15, "rev-vdW-DF2": -0.16, "optB88-vdW": -0.21, "HSE06-D3(BJ)": -0.21, "ωB97M-V": -0.19, "spread": "0.06 eV (40%)"}, "vibrations": "calculated", "desorption": {"log10_prefactor_per_second_at_500_C": 13.0, "log10_rate_constant_per_second": {"r²SCAN+rVV10": [13.1, 13.1, 13.1], "rev-vdW-DF2": [13.1, 13.1, 13.1], "optB88-vdW": [12.6, 12.7, 12.7], "HSE06-D3(BJ)": [12.6, 12.7, 12.7], "ωB97M-V": [12.8, 12.8, 12.8], "spread": [0.5, 0.4, 0.4]}}}, "fastest_reaction_by_r²SCAN+rVV10_at_500_C": {"equation": "Si–H* + SiH₄ → Si–SiH₃* + H₂", "doubts": ["Some of these results are doubtful; see the notes after them."], "sort": "exchange of its H with the face's Si–H", "lengths_at_its_top_Å": {"Si–H, parting": 1.69, "H–H, forming": 1.11, "Si–Si, forming": 2.74}, "barrier_eV": {"r²SCAN+rVV10": 2.56, "rev-vdW-DF2": 2.51, "optB88-vdW": 2.61, "HSE06-D3(BJ)": 2.55, "ωB97M-V": 2.94, "spread": "0.43 eV (17%)"}, "top_eV": {"r²SCAN+rVV10": 2.41, "rev-vdW-DF2": 2.35, "optB88-vdW": 2.4, "HSE06-D3(BJ)": 2.33, "ωB97M-V": 2.75, "spread": "0.42 eV (17%)"}, "desorption_barrier_of_the_by_product_eV": {"r²SCAN+rVV10": 0.04, "rev-vdW-DF2": 0.05, "optB88-vdW": 0.06, "HSE06-D3(BJ)": 0.06, "ωB97M-V": 0.06, "spread": "0.02 eV"}, "vibrations": "calculated", "log10_prefactor_per_second_at_500_C": 11.8, "notes_on_the_results": {"doubts": ["Another proposed path, which might be lower, came to nothing in DFT."]}}, "log10_rate_of_the_fastest_reaction_per_site_per_second": {"r²SCAN+rVV10": [-15.5, -13.1, -11.2], "rev-vdW-DF2": [-15.1, -12.7, -10.9], "optB88-vdW": [-15.4, -13.0, -11.2], "HSE06-D3(BJ)": [-14.9, -12.6, -10.8], "ωB97M-V": [-18.0, -15.3, -13.2], "spread": [3.1, 2.7, 2.4]}, "other_reactions": [{"equation": "SiH₄ → SiH₃* + H*, opening one of the face's Si–Si bonds", "r²SCAN+rVV10": {"top_eV": 2.42, "reaction_energy_eV": 0.9}, "notes_on_the_results": {"doubts": ["At 500 °C its product mostly falls back."]}}]}, "SiO₂": {"cell": "1.45 nm², 101 atoms before the gas, 1×1 k-points and 540 eV", "whole_molecule": {"held_by": "no bond or hydrogen bond, going by distances", "shortest_distances_Å": {"its Si to the face's O": 3.23}, "bader_charge_of_the_bound_molecule_e": 0.01, "binding_energy_eV": {"r²SCAN+rVV10": -0.33, "rev-vdW-DF2": -0.31, "optB88-vdW": -0.44, "HSE06-D3(BJ)": -0.41, "ωB97M-V": -0.37, "spread": "0.13 eV (39%)"}, "vibrations": "calculated", "desorption": {"log10_prefactor_per_second_at_500_C": 13.7, "log10_rate_constant_per_second": {"r²SCAN+rVV10": [12.5, 12.7, 12.8], "rev-vdW-DF2": [12.6, 12.8, 12.9], "optB88-vdW": [11.7, 11.9, 12.1], "HSE06-D3(BJ)": [11.9, 12.1, 12.3], "ωB97M-V": [12.2, 12.4, 12.5], "spread": [0.9, 0.9, 0.8]}}}, "fastest_reaction_by_r²SCAN+rVV10_at_500_C": {"equation": "O–H* + SiH₄ → O–SiH₃* + H₂", "sort": "exchange of its H with the face's O–H", "lengths_at_its_top_Å": {"O–H, parting": 1.19, "Si–H, parting": 1.71, "H–H, forming": 1.03, "Si–O, forming": 1.83}, "barrier_eV": {"r²SCAN+rVV10": 1.5, "rev-vdW-DF2": 1.48, "optB88-vdW": 1.55, "HSE06-D3(BJ)": 1.64, "ωB97M-V": 1.82, "spread": "0.34 eV (23%)"}, "top_eV": {"r²SCAN+rVV10": 1.17, "rev-vdW-DF2": 1.17, "optB88-vdW": 1.12, "HSE06-D3(BJ)": 1.23, "ωB97M-V": 1.45, "spread": "0.33 eV (28%)"}, "desorption_barrier_of_the_by_product_eV": {"r²SCAN+rVV10": 0.03, "rev-vdW-DF2": 0.03, "optB88-vdW": 0.04, "HSE06-D3(BJ)": 0.05, "ωB97M-V": 0.03, "spread": "0.02 eV"}, "vibrations": "calculated", "log10_prefactor_per_second_at_500_C": 10.7}, "log10_rate_of_the_fastest_reaction_per_site_per_second": {"r²SCAN+rVV10": [-7.2, -6.1, -5.2], "rev-vdW-DF2": [-7.1, -6.1, -5.2], "optB88-vdW": [-6.7, -5.7, -4.9], "HSE06-D3(BJ)": [-7.6, -6.5, -5.6], "ωB97M-V": [-9.2, -7.9, -6.8], "spread": [2.5, 2.2, 1.9]}}}, "comparison": {"about": "These are calculated steps on ideal slabs, and no forecast of whether or where a film grows, even where the methods agree. A rule that we built on such steps called 22 of 50 published cases of selective deposition rightly (44%), where always saying “no selectivity” gets 25. What follows comes from the same states as the rates above. The precursor's uptake is how often an empty site gains it for at least a second. Where the bound molecule stays that long, every collision is assumed to count, less any that a calculated saddle before that state turns back. Otherwise it's the collisions times the chance of its likeliest reaction that leaves its central atom there. It has a range where a product can fall back or carry that atom off, or where the whole molecule, if it ignored its neighbours, would fill most sites but leaves within a second, as the further step that uses that state up takes a second or no time. Where r²SCAN+rVV10 has a by-product leave within that second, its calculated exit is the further step, and gives no range.", "log10_of_the_precursor's_uptake_on_H-terminated Si(110)_over_that_on_SiO₂": {"r²SCAN+rVV10": [-8.3, -7.0, -6.0], "rev-vdW-DF2": [-7.9, -6.6, -5.7], "optB88-vdW": [-8.7, -7.3, -6.3], "HSE06-D3(BJ)": [-7.3, -6.1, -5.2], "ωB97M-V": [-8.8, -7.4, -6.3], "spread": [1.5, 1.3, 1.1]}, "at_500_C": "By r²SCAN+rVV10, on H-terminated Si(110) the precursor is taken up by reacting (Si–H* + SiH₄ → Si–SiH₃* + H₂), at under 10^-10 s⁻¹. On H-terminated Si(110) that reaction may have an easier way than the one that is given, so the rate may be too low. On H-terminated Si(110) every H is taken to stay, but some may leave as H₂ at this temperature, and the uptake at the freed atoms, which is left out, could be far faster and so overturn any lead of the other face's. On SiO₂ the precursor is taken up by reacting (O–H* + SiH₄ → O–SiH₃* + H₂), at about 10^-6 s⁻¹. Its calculated uptake is at least tenfold faster on SiO₂ by all 5 methods. It's under 10^-4 s⁻¹ on both by all 5 methods."}, "run_times": {"about": "Measured hours of all the calculations that this pair draws on, most of which other records share. A card is a GPU.", "programs": ["dft", "dft", "PET-MAD-S 1.6.0", "simple-dftd3 1.7"], "r²SCAN+rVV10": {"core_hours": 79.47}, "rev-vdW-DF2": {"core_hours": 6.05}, "optB88-vdW": {"core_hours": 6.53}, "HSE06-D3(BJ)": {"core_hours": 61.3}, "ωB97M-V": {"core_hours": 130.87, "card_hours": 0.01}, "searches, and other runs": {"core_hours": 42.01, "card_hours": 0.06}}}